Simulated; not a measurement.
{"formula": "PbAl2Cl8", "space_group": "C2/c", "property": "orbital make-up of the electronic states", "method": {"name": "r²SCAN+rVV10, with Löwdin's projections of the states", "program": "our DFT code", "known_error": "In our tests on 61 crystals, our DFT code and VASP agreed within 0.05 eV on a centre and 1 point on a share nine times in ten, but another choice of orbitals often changes a share by 10 to 60% of itself, and typically moves a centre by 0.1 eV, or by 0.3 for an early metal's d and 0.7 for a metal's p."}, "notes": ["Our DFT code projects the states on free atoms' orbitals, made orthogonal by Löwdin's method, and our own script averages over energy, so counts and shares are approximate.", "A shell's centre is the mean energy of the middle 80% of its filled states, over all its element's atoms, and its marks are the means around their 10% and 90% points. Its count includes its share of the bonds, so a formally empty shell has one too.", "Energies are from the valence-band top, and states are counted down to −17 eV. A shell may have gaps between its marks, so its centre is a mean and needn't be a level. Weight in a distant band can pull a mark far out, and the centre too.", "The shares of the highest filled and the lowest empty state are means over any states that are degenerate with them. Those within 0.3 eV can differ, since a flatter band nearby can outweigh that state.", "The rest of the states lies in shells that aren't named, such as most elements' outer s, or in no orbital, as between the atoms.", "These states are calculated without spin–orbit coupling, which would split Pb 6p.", "The remaining notes are on the crystal's structure and ground state.", "Without spin–orbit coupling, the gap in r²SCAN+rVV10 of a halide of Tl or Pb is typically about 10% too narrow.", "With spin–orbit coupling a gap in r²SCAN+rVV10 is usually too narrow, so it needn't be nearer the real one than the gap without."], "caution": "The crystal's structure or ground state is in some doubt; see the notes after the results.", "structure": {"cell": {"a": 16.411, "b": 8.975, "c": 11.045, "beta": 132.28}, "sites": [["Pb", "4e", 0, 0.0351, 0.25], ["Al", "8f", 0.0983, 0.2678, 0.0532], ["Cl", "8f", 0.0676, 0.1732, 0.6205], ["Cl", "8f", 0.1499, 0.2552, 0.2913], ["Cl", "8f", 0.111, 0.4821, -0.0073], ["Cl", "8f", 0.1933, 0.1063, 0.0454]], "relaxed_in": "r²SCAN+rVV10", "starting_structure": "a calculated one from the Alexandria database"}, "values": {"filled_shells": {"Pb 6s": {"electrons_per_atom": 2.0, "centre_eV": -5.86, "lower_mark_eV": -6.7, "upper_mark_eV": -0.5}, "Pb 6p": {"electrons_per_atom": 1.1, "centre_eV": null, "lower_mark_eV": null, "upper_mark_eV": -1.6}, "Al 3p": {"electrons_per_atom": 1.5, "centre_eV": null, "lower_mark_eV": null, "upper_mark_eV": -1.8}, "Cl 3p": {"electrons_per_atom": 5.4, "centre_eV": -1.6, "lower_mark_eV": -3.5, "upper_mark_eV": -0.3}}, "shares_within_0.3_eV_of_the_valence_band_top_percent": {"Cl 3p": 96, "Pb 6s": 2, "Al 3p": 1, "the rest": 1}, "shares_within_0.3_eV_of_the_conduction_band_bottom_percent": {"Pb 6p": 77, "Cl 3p": 14, "Al 3p": 1, "the rest": 8}, "shares_of_the_highest_filled_state_percent": {"Cl 3p": 92, "Pb 6s": 7, "the rest": 1}, "shares_of_the_lowest_empty_state_percent": {"Pb 6p": 78, "Cl 3p": 13, "Al 3p": 1, "the rest": 8}}, "ground_state": {"method": "r²SCAN+rVV10", "program": "our DFT code", "energy_above_hull_meV_per_atom": 20, "magnetic_order": "none"}, "notes_on_the_results": {"notes": ["Part of Pb 6p lies far down, among the s bands, which pull its lower mark down to −14.3 eV, and can pull its centre too, which comes out at −3.82 eV, so neither is given as a value.", "Part of Al 3p lies far down, among the s bands, which pull its lower mark down to −14.2 eV, and can pull its centre too, which comes out at −7.43 eV, so neither is given as a value.", "The remaining notes are on the crystal's structure and ground state.", "The crystal's relaxation moved far from the starting structure.", "Started from a learned potential's guess instead, DFT relaxes the crystal into another form, with space group C2/c and 28.29 Å³ per atom, which is 16 meV per atom lower.", "The crystal lies 20 meV per atom above another structure of this formula, one built by analogy with a form of SrAl₂Cl₈, in space group P2/c."]}, "run_times": {"this_property": ["Our DFT code, r²SCAN+rVV10 single point with density of states (22 atoms, 4×4×4 k-mesh, 8×8×8 k-mesh for the density of states): 53 s on 16 vCPUs (AMD EPYC)."]}}